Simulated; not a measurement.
{"material": "amorphous Ta₃₆Zr₂₈Y₂₀Sc₁₆ oxide", "nominal_atomic_percent": {"O": 66.67, "Sc": 5.33, "Ta": 12.0, "Y": 6.67, "Zr": 9.33}, "how_its_cells_were_made": "The learned potential PET-MAD-S 1.6 cooled 6 melts of about 100 atoms (starting temperature 4200 to 4500 K) at 92 to 99 K/ps, with its pressure corrected to DFT's, to 45% of their starting temperature, and then to 300 K in a few ps. VASP, in r²SCAN+rVV10 without spin, then relaxed each glass's atoms and volume at 0 K. Springs kept the hot anions from pairing. So fast a quench leaves more disorder than a real glass has, and the composition may really crystallise or unmix.", "cells": 6, "density": {"method": "The volume that VASP's r²SCAN+rVV10 gave after the learned potential's quench.", "known_error": "It was 4% from the measured density (root mean square) in 45 oxide glasses and dense films.", "g_per_cm3": 6.36}, "thermal_conductivity": {"method": "Calculated by the harmonic theory of Allen and Feldman, in r²SCAN+rVV10 without spin, by our plane-wave PAW DFT code. That relaxed each cell's atoms again at its volume, to 0.003 eV/Å, and found its force constants by perturbation theory, at 500 eV and Γ. They were interpolated to 4×4×4 wavevectors, with the long-ranged forces of the Born charges. A mode's diffusivity sums its couplings to the others by the heat flux, and we gave that sum's delta function a Gaussian's standard deviation of 1.1 meV, which is four spacings of the lower half of the modes. The modes have Bose–Einstein statistics, and the structure is frozen at every temperature. Anharmonicity, the long free paths of sound waves, any electrons' heat and a film's interfaces are left out.", "known_error": "It usually reads low, and it failed its check on films. For about 55 bulk oxide glasses at room temperature, it gave a median 0.8 of the measured value, and 0.65 to 1.1 for eight in ten. About a quarter of those were measured as diffusivities, which we multiplied by our own heat capacities. For 19 oxide and nitride films the median was 0.8 too, but that range was 0.5 to 1.6, and it predicted the changes between one laboratory's films no better than assuming none. In–Zn and In–Ga–Zn oxides read 0.45 to 0.75, and no oxide of Hf or Zr could be checked. Other temperatures are nearly unchecked, and the cold values can be much lower still, as Si₃N₄'s was at 100 K.", "numerical_tests": "In tests on three to fourteen oxide cells each, other k-points, a higher cutoff or HSE06 moved the value at 300 K by under 2%. Twice the atoms moved Al₂O₃'s by 2%, and SiO₂'s by −1 ± 8%. VASP's force constants, with our own sum, agreed within 3% in two cells.", "at_300_k_w_per_m_k": 0.879, "its_standard_error_over_the_cells": 0.01, "by_cell_at_300_k_w_per_m_k": {"1": 0.851, "2": 0.89, "3": 0.84, "4": 0.918, "5": 0.868, "6": 0.907}, "thermal_diffusivity_at_300_k_mm2_per_s": 0.361, "by_temperature_w_per_m_k": {"100 K": 0.434, "150 K": 0.605, "200 K": 0.729, "250 K": 0.817, "300 K": 0.879, "400 K": 0.957, "500 K": 1.0, "600 K": 1.03}}, "minimum_thermal_conductivity": {"method": "Cahill and Pohl's formula, for comparison, with the speeds of sound from Voigt's averages of VASP's r²SCAN+rVV10 elastic constants. For those a learned potential proposed how the ions follow a strain.", "known_error": "For about 75 oxides and nitrides, the value at 300 K was a median 1.0 times the measured one, and 0.7 to 1.6 for eight in ten. Such cells' Young's moduli average about a fifth under the measured ones, so the speeds are probably a tenth low.", "longitudinal_and_transverse_speeds_km_per_s": [5.19, 2.71], "at_300_k_w_per_m_k": 0.96, "at_high_temperature_w_per_m_k": 1.1}, "thermodynamics": {"method": "Our harmonic sums over the same r²SCAN+rVV10 modes of our DFT code, at constant volume.", "known_error": "They weren't checked against measurements. They leave out anharmonicity, expansion, the glass transition and the configurational entropy.", "heat_capacity_j_per_g_k": {"100 K": 0.156, "150 K": 0.238, "200 K": 0.301, "250 K": 0.348, "300 K": 0.383, "400 K": 0.427, "500 K": 0.452, "600 K": 0.467}, "vibrational_entropy_at_300_k_j_per_k_and_mole_of_atoms": 19.6, "zero_point_energy_mev_per_atom": 68.6}, "vibrations": {"method": "Our sums over the same harmonic r²SCAN+rVV10 modes and Allen–Feldman diffusivities of our DFT code, with the cells pooled. A participation ratio is 1 where all atoms share a mode's energy equally.", "known_error": "They weren't checked against measurements. In four cells of various glasses, VASP's wavenumbers agreed within about 5 cm⁻¹ (root mean square). So small a cell describes the lowest band poorly, and overstates a localised mode's participation ratio.", "columns": ["per cent of the modes", "their mean diffusivity in mm²/s", "per cent of the conductivity at 300 K", "their mean participation ratio at Γ", "per cent of the infrared intensity at Γ, by the Born charges of every cell"], "by_wavenumber_per_cm": {"0 to 50": [1.5, 0.966, 5.5, 0.19, 0.1], "50 to 100": [6.8, 0.543, 13.4, 0.24, 0.9], "100 to 150": [9.2, 0.434, 14.2, 0.3, 1.9], "150 to 200": [9.0, 0.394, 12.3, 0.36, 3.7], "200 to 250": [9.0, 0.36, 10.7, 0.4, 6.3], "250 to 300": [8.5, 0.323, 8.7, 0.41, 8.7], "300 to 350": [7.8, 0.307, 7.2, 0.41, 12.6], "350 to 400": [7.6, 0.285, 6.2, 0.37, 11.8], "400 to 450": [7.2, 0.278, 5.2, 0.35, 12.9], "450 to 500": [6.4, 0.273, 4.2, 0.31, 10.0], "500 to 550": [5.6, 0.276, 3.4, 0.27, 7.7], "550 to 600": [4.9, 0.284, 2.8, 0.26, 6.4], "600 to 650": [4.3, 0.29, 2.3, 0.24, 5.3], "650 to 700": [3.6, 0.308, 1.8, 0.24, 4.3], "700 to 750": [2.7, 0.273, 1.1, 0.23, 2.0], "750 to 800": [2.1, 0.242, 0.7, 0.19, 2.2], "800 to 850": [1.7, 0.134, 0.3, 0.1, 1.0], "850 to 900": [1.4, 0.092, 0.1, 0.07, 1.3], "900 to 950": [0.6, 0.067, 0.0, 0.05, 0.5], "950 to 1000": [0.1, 0.074, 0.0, 0.03, 0.2]}}, "dielectric_response": {"method": "Perturbation theory in r²SCAN+rVV10 by our DFT code, on a shifted 2×2×2 mesh, with the ions' part from the harmonic modes at Γ. One soft mode can dominate that part in a cell, so these are medians over every cell.", "known_error": "These weren't themselves checked against measurements. In 356 oxide cells both constants were a median 2% above those of a method in VASP, whose static constant erred by about 25% against measured oxides. That one was 1.6 to 1.8 times too high for five of nine films with much La or Zr, and only 0.4 to 0.6 of the four highest measured constants, those of Nb₂O₅, SrTa₂O₆, LaLuO₃ and a bismuth borate.", "electronic_dielectric_constant": 4.41, "static_dielectric_constant": 21.5, "mean_born_charges_e": {"O": -2.49, "Sc": 3.9, "Ta": 5.88, "Y": 4.0, "Zr": 5.13}}, "run_times": ["r²SCAN+rVV10 relaxation, perturbation theory with a field and Allen–Feldman sums in our DFT code, 6 runs (99 to 102 atoms): 508 to 676 s each on 16 vCPUs (AMD EPYC)."]}